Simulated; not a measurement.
{"formula": "La2CuAu", "space_group": "Pmc2_1", "property": "Mössbauer parameters", "of": {"nucleus": "197Au"}, "method": {"name": "r²SCAN", "program": "dft", "known_error": "Those of linear gold(I) were 11 to 38% too small, and those of square-planar gold(III) up to 1.9 mm/s off, most of all where the measured one is near zero."}, "notes": ["Spin–orbit coupling is left out, which can move the gradients at and beside Au. In our tests it moved some heavy elements' by next to nothing, and Bi's in Bi₂Se₃ by over half.", "The line was fitted to shifts from −1.47 to +2.45 mm/s, so one outside that range may be further off."], "values": {"sites": {"Au": {"isomer_shift_mm_per_s": null, "quadrupole_splitting_mm_per_s": -2.77, "Vzz_1e21_V_per_m2": -25.3, "asymmetry": 0.44, "Vzz_axis": "along a"}}}, "structure": {"cell": {"a": 4.749, "b": 5.804, "c": 7.658}, "sites": [["La", "2a", 0, 0.128, 0], ["La", "2b", 0.5, 0.3806, 0.3667], ["Cu", "2a", 0, 0.3726, 0.6447], ["Au", "2b", 0.5, 0.1208, 0.7182]], "relaxed_in": "r²SCAN", "starting_structure": "a calculated one from the Open Quantum Materials Database"}, "ground_state": {"method": "r²SCAN", "program": "dft", "energy_above_hull_meV_per_atom": 12, "magnetic_order": "none"}, "notes_on_the_results": {"notes": ["The parameters are for atoms at rest. Velocities are for the γ ray of 77.3 keV. The splitting has the sign of eQVzz, for the ground level's tabulated quadrupole moment Q of +547 mb (Stone, IAEA, INDC(NDS)-0833, 2021).", "At Au the isomer shift comes out as +7.10 mm/s.", "By Löwdin's projections in the DFT code, Au's d orbitals hold 9.55 electrons, and dxy + dx²−y² − (dxz + dyz)/2 − dz² is −0.01, with z along the axis of Vzz. These counts move charge from anions to cations, so they compare only between sites with like neighbours, and to about 0.03 electron. A positive imbalance makes Vzz more positive, but uneven p orbitals, which aren't counted, often outweigh it.", "The isomer shift is against a source in Pt, from the density at the nucleus by a straight line that is fitted to the measured shifts of 12 sites. It misses those by nearly a fifth of their range, so the shift isn't given as a value."]}, "run_times": {"this_property": ["r²SCAN single point with electric field gradients (8 atoms, 1,872 k-points): 40 s on 16 vCPUs (Intel Xeon).", "r²SCAN single point with electric field gradients on a coarser k-mesh as a check (8 atoms, 864 k-points): 2.4 min on 4 vCPUs (Intel Xeon).", "r²SCAN single point (8 atoms, 420 k-points): 62 s on 4 vCPUs (AMD EPYC).", "Together these used 24 vCPU-minutes."]}}